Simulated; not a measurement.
{"formula": "AgAu2", "space_group": "P-3m1", "property": "optical response and colour of a metal", "method": {"name": "r²SCAN", "program": "dft", "known_error": "In our tests on 21 metals, its reflectance near 633 nm missed the measured one by 4 percentage points in the median, but by 19 to 28 in copper, TiN and AuAl₂, and in an earlier test by 38 in VN."}, "notes": ["The spectrum is that of independent particles, without local fields or spin–orbit coupling. The free electrons' damping isn't calculated, but taken as 0.1 eV. The transitions between bands are smeared by 0.1 eV, and their lifetimes, which would smooth peaks and dips, are left out.", "A reflectance is a flat surface's at normal incidence, and the colour is that of its mirror reflection in daylight. They and ε are means over polarisations. The film is free-standing and has that mean ε, and the sunlight is AM1.5G. The sphere is far smaller than the wavelength, and a value for a range is a mean over photon energy.", "r²SCAN puts the filled d bands of Ag and Au too high, so any transitions from them begin too low, in a true metal by some tenths of an eV.", "The lowest plasmon is taken as the first energy at which ε₁ rises through zero with an ε₂ under 2, or under 5 if that zero is sharp."], "values": {"unscreened_plasma_energy_of_free_electrons_eV": 8.57, "least_unscreened_plasma_energy_over_polarisations_eV": 8.37, "polarisation_of_plasmon_and_onset": "none, as they are those of the mean ε", "lowest_plasmon_eV": null, "interband_onset_eV": null, "reflectance_percent": {"450 nm": 55, "550 nm": 77, "633 nm": 90, "650 nm": 91}, "permittivity_at_633_nm": {"ε1": -14, "ε2": 3.1}, "interband_ε2": {"0.5 eV": 43, "0.75 eV": 34, "1 eV": 15, "1.25 eV": 6.0, "1.5 eV": 3.3, "2 eV": 2.4, "3 eV": 4.7, "5 eV": 4.2}, "plasmonic_quality_−ε1/ε2_at_633_nm": 4.5, "colour_CIELAB": {"L*": 90, "a*": 2, "b*": 19, "C*": 19}, "sunlight_absorbed_by_an_opaque_piece_percent": 17, "daylight_through_a_10_nm_film_percent": 53, "width_of_hyperbolic_range_eV": 0.0, "absorption_of_a_small_sphere_in_water_um2_per_um3": {"400 to 700 nm": 36, "700 to 1350 nm": 0.88}, "mean_interband_ε2_from_800_to_2500_nm": 18}, "structure": {"cell": {"a": 4.642, "c": 2.824}, "sites": [["Ag", "1a", 0, 0, 0], ["Au", "2d", "1/3", "2/3", 0.3545]], "relaxed_in": "r²SCAN", "starting_structure": "a calculated one from the Alexandria database"}, "ground_state": {"method": "r²SCAN", "program": "dft", "energy_above_hull_meV_per_atom": 32, "magnetic_order": "none"}, "notes_on_the_results": {"notes": ["The free electrons' plasma energy is 8.57 eV (8.4 across c and 9.0 along c). The mean ε₁ first rises through zero at 5.29 eV, but with an ε₂ of 3.9 that is too damped to count as a plasmon. With such a loss a zero counts only if its width is under a fifth of its energy, and this one's width is more than that energy. The mean ε has no plasmon up to 24 eV.", "Up to 8 eV, the mean ε₂ of the transitions between bands has local peaks of 42 at 0.5 eV and 5.7 at 4.0 eV. It is already over 1 at 0.3 eV, the lowest energy that is looked at, so no onset is given.", "At 633 nm, depending on the polarisation, it reflects 88% across c and 92% along c, a contrast of 4 points.", "The absorption of a small sphere of it in water has no strong, clear peak between 0.5 and 5 eV, but rises to 80 μm² per μm³ by 5 eV. The sphere's plasmon needs ε₁ near −3.5 and a small ε₂.", "From 5.21 eV to 5.34 eV, ε₁ is negative for one polarisation and positive for another, and that is the widest of several such stretches. But to count as hyperbolic it has to be larger in size than ε₂ in both, and no such range is 0.05 eV wide. Within that stretch it comes nearest at 5.27 eV, where ε is −0.07 + 3.9i across c and 0.08 + 3.9i along c.", "The remaining notes are on the crystal's structure and ground state.", "Another structure of this formula, one from Alexandria in space group Immm, lies 28 meV per atom below the crystal."]}, "run_times": {"this_property": ["r²SCAN single point with independent-particle optics (3 atoms, 1,125 k-points, 47 bands, k·p interpolation between the k-points): 31 s on 4 vCPUs (Intel Xeon)."]}}